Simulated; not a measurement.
{"formula": "HfIr3B4", "space_group": "P6_3/m", "property": "Seebeck coefficient against doping and temperature", "of": {"carriers": "electrons"}, "method": {"name": "Boltzmann equation at a constant relaxation time, on HSE06's bands with spin–orbit coupling, as our own script fitted them to its levels and r²SCAN's", "program": "The DFT code and BoltzTraP2 26.3.1", "known_error": "In our tests on five undoped semimetals at 300 K, it had the wrong sign in two, and missed the measured coefficients by 8 to 79 μV/K, while it gave another, Fe₂VAl, a false gap of about 1 eV. In later tests with the DFT code on ScAs and WSi₂, whose bands overlap by over 1 eV, it had the right signs, and missed their small coefficients by up to 7 μV/K. Our only test on a doped crystal whose bands overlap by over 0.1 eV in r²SCAN was Cu₃SbSe₄, which is really a semiconductor, and there it missed measured coefficients by up to 370 μV/K."}, "notes": ["Each mass is that of one parabolic band with as many electrons and the same conductivity or Seebeck coefficient. Those are of the electrons alone, and count the undoped crystal's own among them.", "The values without an axis are for grains of all orientations side by side.", "While one sign of carrier conducts, the coefficient depends on how the relaxation time changes with energy, and not on its length. The second set of values has scattering in proportion to the density of states, which in doped crystals missed measurements by more, nearly always falling short, and sometimes had the wrong sign. Among undoped semimetals it had the measured sign in CoSi, NbP, NbAs, TaAs and ScAs, but on r²SCAN's bands not in Fe₂VAl.", "Doping only moves the Fermi level in the static crystal's bands, which is crude at 10²¹ per cm³. Phonon drag and polarons are left out, and whether the crystal can be so doped or so heated isn't calculated."], "caution": "Some of these results are doubtful; see the notes after them.", "values": {"net_doping_per_cm3": [1e+18, 1e+19, 1e+20, 1e+21], "seebeck_coefficient_microvolt_per_K": {"300 K": [8, 8, 9, 13], "600 K": [6, 6, 7, 11], "900 K": [2, 2, 2, 6]}, "seebeck_coefficient_with_scattering_by_density_of_states_microvolt_per_K": {"300 K": [30, 30, 30, 22], "600 K": [28, 28, 28, 19], "900 K": [23, 23, 22, 16]}, "seebeck_coefficient_by_axis_microvolt_per_K": {"a": {"300 K": [-1, -1, -1, 8], "600 K": [-5, -5, -4, 5], "900 K": [-11, -11, -10, -2]}, "c": {"300 K": [16, 16, 16, 17], "600 K": [14, 14, 14, 15], "900 K": [10, 10, 10, 12]}}, "conductivity_over_relaxation_time_1e18_per_ohm_m_s": {"300 K": [140, 140, 140, 130], "600 K": [140, 140, 140, 130], "900 K": [130, 130, 130, 130]}, "conductivity_over_relaxation_time_by_axis_1e18_per_ohm_m_s": {"a": {"300 K": [91, 91, 91, 90], "600 K": [84, 84, 84, 84], "900 K": [78, 78, 78, 79]}, "c": {"300 K": [240, 240, 240, 220], "600 K": [240, 240, 240, 230], "900 K": [240, 240, 240, 230]}}, "undoped_seebeck_coefficient_microvolt_per_K": {"300 K": 8, "600 K": 6, "900 K": 2}, "undoped_seebeck_coefficient_with_scattering_by_density_of_states_microvolt_per_K": {"300 K": 30, "600 K": 28, "900 K": 23}, "undoped_seebeck_coefficient_by_axis_microvolt_per_K": {"a": {"300 K": -1, "600 K": -5, "900 K": -11}, "c": {"300 K": 16, "600 K": 14, "900 K": 10}}, "undoped_conductivity_over_relaxation_time_1e18_per_ohm_m_s": {"300 K": 140, "600 K": 140, "900 K": 130}, "undoped_conductivity_over_relaxation_time_by_axis_1e18_per_ohm_m_s": {"a": {"300 K": 91, "600 K": 84, "900 K": 78}, "c": {"300 K": 240, "600 K": 240, "900 K": 240}}, "undoped_carriers_of_each_sign_per_cm3": {"300 K": 2e+21, "600 K": 2.1e+21, "900 K": 2.2e+21}, "fermi_level_above_the_conduction_band_bottom_eV": {"300 K": [0.4, 0.4, 0.4, 0.43], "600 K": [0.39, 0.39, 0.4, 0.43], "900 K": [0.39, 0.39, 0.39, 0.43]}, "conductivity_mass_in_electron_masses": {"300 K": [0.72, 0.72, 0.73, 0.8], "600 K": [0.78, 0.78, 0.79, 0.87], "900 K": [0.87, 0.87, 0.88, 0.96]}, "seebeck_mass_in_electron_masses": {"300 K": [1.3, 1.3, 1.3, 1.3], "600 K": [1.3, 1.3, 1.2, 1.2], "900 K": [1.2, 1.2, 1.2, 1.1]}, "overlap_of_these_bands_eV": 0.79}, "structure": {"cell": {"a": 7.577, "c": 3.509}, "sites": [["Hf", "2c", "1/3", "2/3", 0.25], ["Ir", "6h", 0.3325, 0.0762, 0.25], ["B", "2b", 0, 0, 0], ["B", "6h", 0.4483, 0.3976, 0.25]], "relaxed_in": "r²SCAN", "starting_structure": "a calculated one from the Materials Project"}, "ground_state": {"method": "r²SCAN", "program": "dft", "energy_above_hull_meV_per_atom": 20, "magnetic_order": "none"}, "notes_on_the_results": {"notes": ["The bands are r²SCAN's, corrected by a fit to HSE06's own levels at 39 k-points. Near the edges the fit misses a point that is left out of it by about 8 meV, on average.", "The bands have an overlap of 0.79 eV, against an overlap of 0.69 eV in r²SCAN with spin–orbit coupling. A narrow gap or an overlap can change much with the method, and these results with it. HSE06 was made self-consistent on a thin k-mesh, which can widen a narrow gap by about 0.05 eV.", "Within 0.3 eV of their bottom, the conduction bands have minima at a point near k = (0.08, 0.07, 0) (one valley), at L (3 valleys, 0.10 eV higher) and at a point near k = (0.33, 0.33, 0.09) (4 valleys, 0.20 eV higher). Here k is in the reciprocal axes of the conventional cell. Valleys with a barrier of under 15 meV between them count as one.", "BoltzTraP2 interpolated the bands from 708 k-points that symmetry leaves distinct, and misses further points in and around the overlap by about 3 meV.", "If the real crystal has a gap, even HSE06 may leave it too narrow or closed, since the structure was relaxed without one, which can move the bonds that set it.", "The undoped crystal's own electrons and holes change the coefficient by 10 μV/K or more up to 10²¹ per cm³ at 300 K, up to 10²¹ at 600 K and up to 10²¹ at 900 K, and the second set's often at heavier doping and lower temperature too. Those values, of which some even have their sign reversed, hang on the overlap, and on giving electrons and holes the same relaxation time.", "The undoped values hang on the overlap, and the coefficient above all on the assumption that electrons and holes have the same relaxation time.", "No doping that was calculated gives the coefficient the carriers' own sign, so they have no power factor."]}, "run_times": {"this_property": ["r²SCAN+SOC single point with band energies, 14 runs (16 atoms, 432 k-points): from 30 s (bands at 9 k-points) to 68 s (bands at 52 k-points) on 16 vCPUs (AMD EPYC), summing to 12 min.", "Gaussian-process model of a hybrid's correction to the bands, 3 runs: 2 to 3 s each on 4 vCPUs (AMD EPYC), summing to 7 s.", "HSE06+SOC single point with band energies, 5 runs (16 atoms, 45 k-points, bands at 6 k-points, light settings): 3.8 to 5.1 min each on 32 vCPUs (AMD EPYC), summing to 24 min.", "BoltzTraP2, band interpolation and Boltzmann transport (16 atoms, 10 bands, 708 irreducible k-points): 46 s on 4 vCPUs (AMD EPYC).", "BoltzTraP2, band interpolation and search for valleys (16 atoms, 10 bands, 708 irreducible k-points): 34 s on 4 vCPUs (AMD EPYC).", "Together these used 16 vCPU-hours."]}}